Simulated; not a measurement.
{"formula": "CdThF6", "space_group": "Fm-3m", "property": "orbital make-up of the electronic states", "method": {"name": "r²SCAN, with Löwdin's projections of the states", "program": "our DFT code", "known_error": "In our tests on 61 crystals, our DFT code and VASP agreed within 0.05 eV on a centre and 1 point on a share nine times in ten, but another choice of orbitals often changes a share by 10 to 60% of itself, and typically moves a centre by 0.1 eV, or by 0.3 for an early metal's d and 0.7 for a metal's p."}, "notes": ["Our DFT code projects the states on free atoms' orbitals, made orthogonal by Löwdin's method, and our own script averages over energy, so counts and shares are approximate.", "A shell's centre is the mean energy of the middle 80% of its filled states, over all its element's atoms, and its marks are the means around their 10% and 90% points. Its count includes its share of the bonds, so a formally empty shell has one too.", "What a shell has below the lowest energy that is counted, as in the 2s bands of N, O and F, is left out, so its count can be short.", "In our tests against measurement (in arXiv:1505.05245 and arXiv:2007.11150), r²SCAN put the d states of Zn and Cd 1.6 to 3.2 eV too high.", "Energies are from the valence-band top, and states are counted down to −12 eV, or −17 for Cd 4d. A shell may have gaps between its marks, so its centre is a mean and needn't be a level. Weight in a distant band can pull a mark far out, and the centre too.", "The shares of the highest filled and the lowest empty state are means over any states that are degenerate with them. Those within 0.3 eV can differ, since a flatter band nearby can outweigh that state.", "In reality the 5f states of Th are much changed by spin–orbit coupling and by correlation, which are left out, so their figures are only a rough guide.", "The d shell of Th is wide enough to take in part of the neighbours' states, so its weight in the filled states can be too high.", "The f shell of Th is empty in the free atom, so its count is mixed in from other states, and its weight in the filled states depends much on the projection.", "These states are calculated without spin–orbit coupling, which would split Th 5f and Th 6d.", "The remaining notes are on the crystal's structure and ground state.", "The gap of a halide in r²SCAN is typically 25 to 35% too narrow, by our tests.", "With spin–orbit coupling a gap in r²SCAN is usually too narrow, so it needn't be nearer the real one than the gap without."], "caution": "Some of these results are doubtful; see the notes after them.", "structure": {"cell": {"a": 8.914}, "sites": [["Cd", "4a", 0, 0, 0], ["Th", "4b", 0.5, 0.5, 0.5], ["F", "24e", 0.2493, 0, 0]], "relaxed_in": "r²SCAN", "starting_structure": "a calculated one from the Alexandria database"}, "values": {"filled_shells": {"Cd 4d": {"electrons_per_atom": 10.0, "centre_eV": -4.29, "lower_mark_eV": -5.0, "upper_mark_eV": -1.6}, "Th 6d": {"electrons_per_atom": 1.1, "centre_eV": -2.11, "lower_mark_eV": -3.8, "upper_mark_eV": -1.5}, "Th 5f": {"electrons_per_atom": 0.6, "centre_eV": -1.49, "lower_mark_eV": -2.6, "upper_mark_eV": -0.5}, "F 2p": {"electrons_per_atom": 5.5, "centre_eV": -1.55, "lower_mark_eV": -3.2, "upper_mark_eV": -0.8}}, "shares_within_0.3_eV_of_the_valence_band_top_percent": {"F 2p": 73, "Cd 4d": 17, "Th 5f": 3, "the rest": 6}, "shares_within_0.3_eV_of_the_conduction_band_bottom_percent": {"F 2p": 3, "Th 5f": 2, "the rest": 95}, "shares_of_the_highest_filled_state_percent": {"F 2p": 73, "Cd 4d": 17, "Th 5f": 4, "the rest": 6}, "shares_of_the_lowest_empty_state_percent": {"F 2p": 3, "the rest": 97}}, "ground_state": {"method": "r²SCAN", "program": "our DFT code", "energy_above_hull_meV_per_atom": 111, "magnetic_order": "none"}, "notes_on_the_results": {"notes": ["The rest of the states lies in shells that aren't named, such as most elements' outer s, or in no orbital, as between the atoms. At the conduction-band bottom it is so large that the named shells are a poor description. Most metals' empty p shells aren't projected on, so their neighbours' counts and shares take in part of that weight."]}, "run_times": {"this_property": ["Our DFT code, r²SCAN single point with density of states (8 atoms, 5×5×5 k-mesh, 11×11×11 k-mesh for the density of states): 6 s on 16 vCPUs (Intel Xeon)."]}}